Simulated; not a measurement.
{"formula": "LaCuHf2N4", "space_group": "Cmcm", "property": "point defect", "of": {"defect": "Hf vacancy"}, "method": {"name": "r²SCAN supercell at one k-point, searched from several starting structures in PBEsol, corrected for its size, and set against HSE06's band edges", "program": "VASP 6.6.1, with our DFT code for the band edges and the permittivity, and pydefect 0.10.1 for the correction"}, "notes": ["Charges from +2 to −4 were calculated, in a supercell of 80 atoms whose images lie 9.9 Å apart. There, at one mean-value k-point, away from Γ, VASP relaxed 44 defect structures with PBEsol, and then, with r²SCAN, the best at each charge that the defect held. A relaxation stops, often at its first step in the second functional, once it is predicted to gain under 4 meV more in the first or 8 meV in the second, and that gain is counted. One that runs out of steps may have up to 50 meV left. The size correction (after Kumagai and Oba) uses a static permittivity of 37 to 90 by axis, from our DFT code's perturbation theory with r²SCAN. That functional gives this crystal a direct gap of only 0.50 eV, so the permittivity is a rough one, from a coarse k-mesh that avoids the points of high symmetry."], "caution": "Some of these results are doubtful; see the notes after them.", "structure": {"cell": {"a": 3.302, "b": 10.955, "c": 11.208}, "sites": [["La", "4c", 0, 0.1028, 0.25], ["Cu", "4c", 0, 0.8375, 0.25], ["Hf", "8f", 0, 0.3657, 0.0556], ["N", "4a", 0, 0, 0], ["N", "4c", 0, 0.4417, 0.25], ["N", "8f", 0, 0.2634, 0.6051]], "relaxed_in": "r²SCAN", "starting_structure": "a calculated one from the Alexandria database"}, "values": {"host_band_gap_eV": 1.01, "stable_charges": null, "transition_levels": [{"charges": "0/-2", "above_valence_band_eV": null, "below_conduction_band_eV": null}, {"charges": "-2/-3", "above_valence_band_eV": null, "below_conduction_band_eV": null}, {"charges": "-3/-4", "above_valence_band_eV": 0.91, "below_conduction_band_eV": 0.09}], "formation_energy_with_fermi_level_at_valence_band_top_eV": {"0": null, "-2": null, "-3": 5.14, "-4": 6.06}, "formation_energy_with_fermi_level_in_mid_gap_eV": null, "growth_for_these_energies": {"chemical_potentials_from_elements_at_0_K_eV": {"Hf": -4.55}, "in_equilibrium_with": ["the phases into which the crystal would decompose, in its place", "solid LaN₂ from OQMD", "solid LaHf₃N₅ from our own calculations", "solid LaN from our own calculations"]}, "unpaired_electrons": {"-2": null, "-3": null, "-4": null}}, "ground_state": {"method": "r²SCAN", "program": "our DFT code", "energy_above_hull_meV_per_atom": 38, "magnetic_order": "none"}, "notes_on_the_results": {"notes": ["Aligned by the mean electrostatic potential, HSE06's valence-band top lies 0.56 eV below r²SCAN's, and its conduction-band bottom level with r²SCAN's, whose gap is 0.45 eV with the supercell's settings. These values leave out spin–orbit coupling, which hardly changes the ground state's gap. Unless it is said below, a deep level stays put while those edges move, so its depth changes by that edge's shift.", "The level (0/−2) isn't given: a further hole may well be held like the one before it, but this method can't show how deeply.", "At a charge of −4, its 6 nearest N (at first 2.12 to 2.33 Å away) move about 0.2 Å outwards. At a charge of −3, with one unpaired electron and 62% of the atoms' spin on two Cu and one N, its 6 nearest N (at first 2.12 to 2.33 Å away) move by 0.1 to 0.3 Å outwards. At a charge of −2, its 6 nearest N (at first 2.12 to 2.33 Å away) move by 0.1 to 0.4 Å outwards. At a charge of +2, one Cu atom nearby moves 2.1 Å, into the empty site, and then has 3 N at 1.86 to 2.05 Å, and two N have formed a bond of 1.24 Å.", "By these energies the crystal can't form from N₂ at 1000 K and 1 bar (−1.03 eV for N), so, of the growths that its competing phases allow, the one that needs the least of that gas is taken, whether or not it is the best. These energies put the crystal 38 meV per atom above its competing phases of other formulas, so it is taken as level with them, which narrows the chemical potentials' range or fixes them.", "At a charge of −2 or above, the vacancy's holes can bond the anions around it in many ways. So further starting structures brought those anions together, or moved one towards the empty site. The most promising new structures, if any, were also relaxed in r²SCAN, and count where it finds them clearly lower. A still lower one isn't ruled out. That near the conduction-band bottom, and at so high a charge, (−3/−4) may not lie in the gap at all, given the error of the correction for the cell's size.", "This method gives each carrier all of its band edge's move from r²SCAN to HSE06, or none of it, though a carrier may really take a part. Carriers that several atoms near the defect share are given none, which may leave the calculated state too low at a charge of +2, +1, −2 and −3. So the energy at a charge of +2, +1 or −2 turns on that, and isn't settled. That leaves the list of stable charges and the levels (+2/−2) and (−2/−3) unsettled.", "With the Fermi level at the conduction-band bottom, Cu on Hf's site and a distant vacancy of Cu together seem to cost less, so there this vacancy may turn into such a pair. A charge of −1 may be stable too, since there is only a bound on its energy. Whether a charge more positive than 0 is stable isn't known, since that turns on an energy that this method can't give.", "These numbers aren't settled, and are only for information. The charges that came out stable are +2, −2, −3 and −4. With the Fermi level at the valence-band top, the formation energy came out at 4.00 eV at a charge of +2, 4.30 eV at +1, 4.61 eV or less at 0 and 4.62 eV at −2. A bound isn't a run's energy, but that of the next charge with a weakly bound carrier added. Counted from the valence-band top, the runs put the level (+2/−2) at 0.16 eV and the level (−2/−3) at 0.52 eV.", "The depth of the level (−3/−4) is nearly all the valence-band top's move to HSE06's and the size correction, so it may in truth be shallow. At a charge of +2 it has in effect become Cu on Hf's site beside a vacancy of Cu. No barrier to that change was calculated, so a plain vacancy may persist, with other levels. Only the nearest neighbours are listed, so longer bonds may be left out.", "Separate calculations, on this crystal or similar ones, suggest that, at a charge of 0, −2, −3 or −4, the vacancy may have a lower structure than this search found, in which an atom of another element has left its own site for the empty one. So the values that this is estimated to change most aren't given, and others may be off by some tenths of an eV. The other values and notes are for the structures that were found, which may persist behind a barrier that wasn't calculated.", "The remaining notes are on the crystal's structure and ground state.", "In r²SCAN, a gap as narrow as this crystal's is often half the real one, or less."], "on_the_method": {"known_error": "This sort of defect wasn't checked systematically, but donors' levels deeper than 0.1 eV were 0.4 eV from measured ones on average, and anion vacancies' 0.6 eV; formation energies were 0.5 eV off for Schottky and Frenkel pairs, nearly all in halides, and a like calculation of neutral oxygen vacancies was 0.8 eV off."}}, "run_times": {"this_property": ["Our DFT code, r²SCAN single point (16 atoms, 48 k-points): 12 s on 4 vCPUs (AMD EPYC).", "Our DFT code, HSE06 single point with band energies (16 atoms, 96 k-points, bands at 2 k-points): 3.9 min on 16 vCPUs (AMD EPYC).", "Our DFT code, r²SCAN single point with band energies (16 atoms, 96 k-points, bands at 4 k-points): 17 s on 4 vCPUs (AMD EPYC).", "Our DFT code, r²SCAN DFPT permittivity and Born charges with their ground state (16 atoms, 40 k-points): 3.6 min on 16 vCPUs (AMD EPYC).", "Our DFT code, r²SCAN DFPT Γ-point phonons with their ground state (16 atoms, 40 k-points): 23 min on 16 vCPUs (AMD EPYC).", "pydefect, finite-size charge corrections, 47 runs: 2 to 13 s each on 4 vCPUs, summing to 2.3 min.", "Its runs, timed or not, include those on the perfect crystal, and any on an element, but not those behind its hull of competing phases."]}}